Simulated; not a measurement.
{"formula": "RhPdSn", "space_group": "P6_3/mmc", "property": "electric field gradients and quadrupole couplings", "method": {"name": "r²SCAN", "program": "our DFT code", "known_error": "In our tests on 74 crystals, 83 quadrupole couplings of various elements lay typically 10% from the measured ones, and within 25% four times in five, though small ones can be far off."}, "notes": ["The gradients are for atoms at rest. Vzz is the tensor's principal value of largest size. A coupling is the size of eQVzz/h, for the isotope's tabulated quadrupole moment Q (Stone, IAEA, INDC(NDS)-0833, 2021).", "Spin–orbit coupling is left out, which can move the gradients at and beside Sn. In our tests it moved some heavy elements' by next to nothing, and Bi's in Bi₂Se₃ by over half.", "The gradient at Pd is what is left of large parts that cancel. In our repeats of gradients over 0.3 × 10²¹ V/m² that passed our other checks, our DFT code's and VASP's sizes differed by over a quarter at 3 of 36 sites of Pd and 12 of 55 of Pt."], "caution": "Some of these results are doubtful; see the notes after them.", "values": {"sites": {"Rh": {"Vzz_1e21_V_per_m2": 4.59, "asymmetry": 0.0}, "Pd": {"Vzz_1e21_V_per_m2": -4.38, "asymmetry": 0.0, "Vzz_axis": "along c (towards a neighbouring Pd)", "isotope": "105Pd", "quadrupole_coupling_size_MHz": 69.9, "highest_NQR_line_MHz": 21.0}, "Sn": {"Vzz_1e21_V_per_m2": 13.3, "asymmetry": 0.0}}}, "structure": {"cell": {"a": 4.488, "c": 5.591}, "sites": [["Rh", "2c", "1/3", "2/3", 0.25], ["Pd", "2a", 0, 0, 0], ["Sn", "2d", "1/3", "2/3", 0.75]], "relaxed_in": "r²SCAN", "starting_structure": "a calculated one from the Alexandria database"}, "ground_state": {"method": "r²SCAN", "program": "our DFT code", "energy_above_hull_meV_per_atom": 19, "magnetic_order": "none"}, "notes_on_the_results": {"notes": ["By Löwdin's projections, Pd's d orbitals hold 9.35 electrons, and dxy + dx²−y² − (dxz + dyz)/2 − dz² is +0.01, with z along the axis of Vzz. These counts move charge from anions to cations, so they compare only between sites with like neighbours, and to about 0.03 electron. A positive imbalance makes Vzz more positive, but uneven p orbitals, which aren't counted, often outweigh it.", "At Rh and Sn, a coarser mesh of k-points may change the gradient by up to a quarter, or by 0.04 × 10²¹ V/m² where it is small.", "The remaining notes are on the crystal's structure and ground state.", "The crystal lies 19 meV per atom above another structure of this formula, one from OQMD in space group Pnma."]}, "run_times": {"this_property": ["Our DFT code, r²SCAN single point with electric field gradients, 2 runs (6 atoms): 19 s (2,352 k-points) and 25 s (4,860 k-points) on 4 vCPUs (AMD EPYC).", "Our DFT code, r²SCAN single point (6 atoms, 1,089 k-points): 12 s on 4 vCPUs (AMD EPYC).", "Together these used 3.7 vCPU-minutes."]}}